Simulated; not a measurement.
{"formula": "MgZr6Zn", "space_group": "P4/mmm", "property": "orbital make-up of the electronic states", "method": {"name": "r²SCAN, with Löwdin's projections of the states", "program": "our DFT code", "known_error": "In our tests on 61 crystals, our DFT code and VASP agreed within 0.05 eV on a centre and 1 point on a share nine times in ten, but another choice of orbitals often changes a share by 10 to 60% of itself, and typically moves a centre by 0.1 eV, or by 0.3 for an early metal's d and 0.7 for a metal's p."}, "notes": ["Our DFT code projects the states on free atoms' orbitals, made orthogonal by Löwdin's method, and our own script averages over energy, so counts and shares are approximate.", "A shell's centre is the mean energy of the middle 80% of its filled states, over all its element's atoms, and its marks are the means around their 10% and 90% points. Its count includes its share of the bonds, so a formally empty shell has one too.", "In our tests against measurement (in arXiv:1505.05245 and arXiv:2007.11150), r²SCAN put the d states of Zn and Cd 1.6 to 3.2 eV too high.", "Energies are from the Fermi level, and states are counted down to −17 eV. A shell may have gaps between its marks, so its centre is a mean and needn't be a level. Weight in a distant band can pull a mark far out, and the centre too.", "Densities of states are of both spins, and are converged to about 5%, except beside narrow peaks and in dips. Those at the Fermi level are averaged over about 0.1 eV, so beside a steep edge they take in its tail.", "The rest of the states lies in shells that aren't named, such as most elements' outer s, or in no orbital, as between the atoms. Most metals' empty p shells aren't projected on, so their neighbours' counts and shares take in part of that weight."], "values": {"filled_shells": {"Zr 4d": {"electrons_per_atom": 3.3, "centre_eV": -1.23, "lower_mark_eV": -2.9, "upper_mark_eV": -0.3}, "Zn 3d": {"electrons_per_atom": 9.9, "centre_eV": -6.71, "lower_mark_eV": -6.7, "upper_mark_eV": -6.7}}, "states_at_the_fermi_level_per_eV_per_atom": 0.81, "mean_states_per_eV_per_atom_in_ranges_from_the_fermi_level": {"−1.5 to 0 eV": 1.26, "−0.3 to 0 eV": 1.24, "0 to 0.3 eV": 0.81, "0 to 1.5 eV": 0.95}, "shares_at_the_fermi_level_percent": {"Zr 4d": 80, "the rest": 20}, "states_at_the_fermi_level_per_eV_per_atom_of_its_element": {"Zr 4d": 0.86, "Zn 3d": 0.013}}, "structure": {"cell": {"a": 4.412, "c": 8.827}, "sites": [["Mg", "1a", 0, 0, 0], ["Zr", "1c", 0.5, 0.5, 0], ["Zr", "1d", 0.5, 0.5, 0.5], ["Zr", "4i", 0, 0.5, 0.2579], ["Zn", "1b", 0, 0, 0.5]], "relaxed_in": "r²SCAN", "starting_structure": "a calculated one from the Alexandria database"}, "ground_state": {"method": "r²SCAN", "program": "our DFT code", "energy_above_hull_meV_per_atom": 53, "magnetic_order": "none"}, "notes_on_the_results": {"notes": ["Within 1.5 eV of the Fermi level the density of states, per eV and atom and averaged over about 0.1 eV, is highest (1.55) at −1.25 eV. It stays above half of that from −1.58 to +0.18 eV, which reaches beyond those 1.5 eV. Within 1.5 eV of the Fermi level it is lowest (0.55) at the upper end of that range."]}, "run_times": {"this_property": ["Our DFT code, r²SCAN single point with density of states (8 atoms, 256 k-points, 1,800-point k-mesh for the density of states): 15 s on 16 vCPUs (AMD EPYC)."]}}